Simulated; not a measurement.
{"property": "formation energy and charge levels of a defect in a 2D semiconductor or insulator", "host": "monolayer PtSe₂ (1T)", "formula": "PtSe2", "defect": "As on a site of Se beside a vacancy on a site of Se in the same plane of atoms", "symbol": "As_Se–v_Se", "series": ["Atoms on a site of Se, beside a vacancy on a site of Se in the same plane of atoms, in monolayer PtSe₂, with what is put in changing", "Monolayers with As on the site of an anion beside a vacancy on the site of an anion in the same plane of atoms, with the host changing"], "method": "Plane-wave PAW DFT in our DFT code, on a free-standing monolayer that repeats only in its plane, with no symmetry and no vibrations. r²SCAN+rVV10 made 67 rough relaxations in a cell of 36 sites at one k-point, from different sites, remade bonds, random moves and net spins, and from the lowest neutral shapes among 120 relaxations in a learned potential. The search had no starts from the learned potential PET-MAD. In 3,051 other cases its starts gave a neutral form over 0.1 eV (4% of a typical gap) below the other first starts' in 1.0%, and such a form of another defect in 2.4%. That test covered only neutral states. r²SCAN+rVV10 relaxed the lowest few at each charge in the main cell of 75 sites at Γ, and HSE06, which has no dispersion here, relaxed the lowest few of those, and each charge's shape at the next. r²SCAN+rVV10 also tried HSE06's lowest. rev-vdW-DF2 relaxed only r²SCAN+rVV10's lowest, or failing that HSE06's. Each of these three functionals has its own lattice, which is held. Forces were brought under 0.025 eV/Å. The charges from −2 to +2 were tried. The screened hybrid is a single point on HSE06's structure. It is r²SCAN with a share of exact exchange that follows the sheet's calculated screening, from 6% at short range to 100% at long range. Spin–orbit coupling is only in the values that name it, which are single points with any moment along the normal. Each listed charge's lowest state in the main cell was tested by our DFT code's search for lower electronic states. A charged cell is corrected to a lone defect by our own form of the dielectric-slab correction (after Komsa and others, Phys. Rev. X 4, 031044), with r²SCAN+rVV10's static polarisabilities and the far atoms' potentials. VASP 6.6.1 repeated r²SCAN+rVV10's structures as single points.", "lab_check_and_known_error": "This kind missed its lab check for levels, sites and ionisation energies, and passed it for the type of doping. The levels were measured by tunnelling in Mo and W dichalcogenides on substrates, while these sheets are free, and are themselves uncertain by 0.1 to 0.35 eV. With spin–orbit shifts added, HSE06's one-electron levels missed 21 measured depths by 0.30 eV on average (14% of the gap, against a mark of 10%), mostly by being shallower, and ordered 87% of clearly different pairs rightly. Its charge transition levels missed 12 by 0.29 eV (15%), the screened hybrid's by 0.27 (14%), and both ordered only 55% rightly. HSE06 had the measured type of doping in 24 of 26 cases, and the site, shape or spin in 10 of 14, some of them measured on thicker crystals, and two hosts' ionisation energies missed by 3% on average. Before doubtful measurements were set aside those were 25 of 29, 10 of 15 and, for three hosts, 6%. No formation energy was checked against a measurement. In r²SCAN+rVV10, and mostly in Mo and W dichalcogenides, a cell about twice as large moved formation energies and levels by 0.02 eV on average (under 1% of the mean energy or gap), though a shallow carrier's can move by 0.2. In that functional VASP repeated 49 formation energies to 0.02 eV on average (0.7% of their mean size), and 99 levels to under 0.01 eV (0.3% of the gap). In 59 cases from across this kind, a search with three times the starts found an HSE06 state that was over 0.1 eV lower (4% of a typical gap) at 10 of 195 charges, by up to 0.85 eV, though at none in a Mo or W dichalcogenide.", "definitions": "A defect counts as named while its guests stay near their sites and no other atom leaves its own by most of a bond. Other defects of the same atoms, such as swaps, weren't searched in full. Charge transition levels are thermodynamic, between the lowest shapes and spins found at each charge, and include the weakly screened energy of charging a sheet in vacuum. Of the band gaps, only the screened hybrid's and G₀W₀'s have that energy too, so a level just beyond another method's edge (a negative depth) can be inside a free sheet's gap. The screened hybrid's depths can be a few tenths of an eV too large, as its gap is mostly wider than G₀W₀'s and lacks spin–orbit coupling. A substrate or a dielectric would narrow the gap, and make donors and acceptors shallower. A carrier spreads over the cell if its mean weight on the outer half of the atoms is over 60% of that on all. A charge that is only such a carrier isn't counted, and a method that doesn't hold a charge has no value for its levels. A defect that is positive at mid-gap acts as a donor, and one that is negative as an acceptor, while a neutral one may still be a deep trap. There two charges are given where a level lies within 0.1 eV, and a neutral defect's spread carrier counts as given up. The screening length is 2π times the in-plane polarisability. One-electron levels are Kohn–Sham eigenvalues above that method's valence band, aligned by the far atoms with no charge correction. They're among the ten bands on either side of the last filled one, less those that spread over the cell. Without spin or spin–orbit coupling each holds two electrons. HSE06's solid reservoirs have r²SCAN+rVV10's cells, which are scaled to its own minimum unless they hold layers, chains or molecules. In a limit that is rich in one of the host's elements, the monolayer sets the other's, and no further compound is considered. A method in which the monolayer is unstable against its elements has no such limits. Heights count from the bent sheet, and nearest atoms are in Å from the defect's middle, with z along the normal. Moments are Hirshfeld's. A small v is a vacancy.", "notes": ["HSE06 suits metals poorly, so its formation energies that rest on metallic Pt are less sure, though the levels don't rest on that. In HSE06, r²SCAN+rVV10 and rev-vdW-DF2 that metal has a cohesion of about 4.9, 6.1 and 5.9 eV an atom.", "In HSE06 the level to the charge +2 lies well inside the valence band, and isn't listed."], "host_values": {"lattice_constants_Å": {"HSE06": [3.692], "r²SCAN+rVV10": [3.684], "rev-vdW-DF2": [3.719]}, "bonds_in_HSE06_Å": {"Pt–Se": [2.5]}, "band_gap_eV": {"HSE06": 1.98, "screened hybrid": 2.47, "r²SCAN+rVV10": 1.57, "rev-vdW-DF2": 1.3, "r²SCAN+rVV10 with spin–orbit coupling": 1.4, "G₀W₀ from r²SCAN, on HSE06's structure": 2.35}, "valence_band_from_the_vacuum_eV": {"HSE06": -6.13, "screened hybrid": -6.44, "r²SCAN+rVV10": -5.95, "rev-vdW-DF2": -5.86, "r²SCAN+rVV10 with spin–orbit coupling": -5.75}, "static_screening_length_in_r²SCAN+rVV10_Å": 45.9, "formation_energy_eV_per_formula_unit": {"HSE06": -1.55, "r²SCAN+rVV10": -1.06, "rev-vdW-DF2": -0.88}}, "formation_energy_when_neutral_eV": {"caution": "Some of these results are doubtful; see the notes after them.", "from solid As (R-3m) and solid Se (P3_121)": {"HSE06": 2.94, "r²SCAN+rVV10": 3.0, "rev-vdW-DF2": 2.68, "r²SCAN+rVV10 in VASP": 2.97}, "on the two limits": "They are lower bounds, since a guest's own compounds with the host's elements may form first, which can raise them by several eV.", "Pt-rich, with As from solid As (R-3m)": {"HSE06": 1.39, "r²SCAN+rVV10": 1.94, "rev-vdW-DF2": 1.8}, "Se-rich, with As from solid As (R-3m)": {"HSE06": 2.94, "r²SCAN+rVV10": 3.0, "rev-vdW-DF2": 2.68}, "notes_on_the_results": {"caution": ["The defect overlaps its images, so this value depends on the cell's size. In r²SCAN+rVV10 it moves by +0.13 eV from Γ to the zone's boundary."]}}, "energy_to_part_it_into_its_two_neutral_defects_eV": {"HSE06": 0.2, "r²SCAN+rVV10": 0.12, "rev-vdW-DF2": 0.11}, "charge_with_the_Fermi_level_at_mid_gap": {"HSE06": "0", "screened hybrid": "0", "r²SCAN+rVV10": "0", "rev-vdW-DF2": "0"}, "charges_stable_within_the_gap": {"HSE06": [1, 0, -1], "screened hybrid": [1, 0, -1]}, "charge_transition_levels": [{"transition": "(+1/0)", "from_the_vacuum_eV": {"HSE06": -5.79, "screened hybrid": -5.84, "r²SCAN+rVV10": -5.82, "rev-vdW-DF2": -5.78, "r²SCAN+rVV10 with spin–orbit coupling": -5.78, "r²SCAN+rVV10 in VASP": -5.82}, "above_the_valence_band_eV": {"HSE06": 0.34, "screened hybrid": 0.61, "r²SCAN+rVV10": 0.13, "rev-vdW-DF2": 0.09, "r²SCAN+rVV10 with spin–orbit coupling": -0.03}, "below_the_conduction_band_eV": {"HSE06": 1.63, "screened hybrid": 1.87, "r²SCAN+rVV10": 1.44, "rev-vdW-DF2": 1.22, "r²SCAN+rVV10 with spin–orbit coupling": 1.43}}, {"transition": "(0/-1)", "from_the_vacuum_eV": {"HSE06": -4.92, "screened hybrid": -4.98, "r²SCAN+rVV10": -4.97, "rev-vdW-DF2": -4.99, "r²SCAN+rVV10 with spin–orbit coupling": -4.95, "r²SCAN+rVV10 in VASP": -4.98}, "above_the_valence_band_eV": {"HSE06": 1.21, "screened hybrid": 1.46, "r²SCAN+rVV10": 0.98, "rev-vdW-DF2": 0.88, "r²SCAN+rVV10 with spin–orbit coupling": 0.8}, "below_the_conduction_band_eV": {"HSE06": 0.77, "screened hybrid": 1.01, "r²SCAN+rVV10": 0.6, "rev-vdW-DF2": 0.43, "r²SCAN+rVV10 with spin–orbit coupling": 0.59}}, {"transition": "(-1/-2)", "from_the_vacuum_eV": {"HSE06": -3.79, "screened hybrid": -3.8, "r²SCAN+rVV10": -3.71, "rev-vdW-DF2": -3.71, "r²SCAN+rVV10 with spin–orbit coupling": -3.69, "r²SCAN+rVV10 in VASP": -3.72}, "above_the_valence_band_eV": {"HSE06": 2.34, "screened hybrid": 2.65, "r²SCAN+rVV10": 2.24, "rev-vdW-DF2": 2.15, "r²SCAN+rVV10 with spin–orbit coupling": 2.06}, "below_the_conduction_band_eV": {"HSE06": -0.36, "screened hybrid": -0.17, "r²SCAN+rVV10": -0.67, "rev-vdW-DF2": -0.84, "r²SCAN+rVV10 with spin–orbit coupling": -0.66}}], "agreement_of_the_methods": "HSE06, r²SCAN+rVV10 and rev-vdW-DF2 agree on the sign of the formation energy from the elements, and span 0.32 eV, or 11% of the largest. HSE06, screened hybrid, r²SCAN+rVV10 and rev-vdW-DF2 agree on its charge at mid-gap. From the vacuum, the 4 functionals' (+1/0) levels span 0.06 eV, or 3% of HSE06's gap. From the vacuum, the 4 functionals' (0/-1) levels span 0.07 eV, or 4% of HSE06's gap. From the vacuum, the 4 functionals' (-1/-2) levels span 0.09 eV, or 5% of HSE06's gap.", "states": [{"charge": 1, "method": "HSE06", "net_spin_μB": 0, "structure": "One As lies 0.23 Å inwards and 0.09 Å sideways from a site of Se, with 3 Pt at 2.43 (×2) and 2.48 Å. A site of Se is empty, and around it Pt–Pt is 3.62, 3.67 and 3.72 Å, against 3.69 Å in the perfect sheet. The two sites are 3.69 Å apart, in one plane of atoms.", "Bader_charges_e": ["As +0.44"], "one_electron_levels_in_the_gap_eV": {"HSE06": ["0.17: filled, 62% on Se, 25% on Pt, 13% on As", "0.86: empty, 56% on Se, 31% on Pt, 12% on As", "1.55: empty, 56% on Se, 43% on Pt", "1.67: empty, 54% on Se, 42% on Pt"], "r²SCAN+rVV10 with spin–orbit coupling": ["0.37 (×2): empty", "0.93 (×2): empty", "1.08 (×2): empty"]}, "charge_correction_eV": 0.73, "nearest_atoms": ["As 0.89 -1.57 1.05", "Pt 2.80 -0.56 -0.07", "Pt -0.97 -0.49 -0.10", "Pt 0.97 -3.81 0.00", "Pt 0.95 2.64 -0.08", "Pt -2.77 2.65 -0.07", "Se -0.84 -2.68 -1.24", "Se 0.93 0.52 -1.33", "Se 2.80 -2.72 -1.31", "Se -0.91 3.70 -1.34", "Se -2.83 0.60 -1.38", "Se -2.74 -1.55 1.24", "Se 0.93 4.72 1.28", "Se -2.70 4.73 1.31", "Se 2.75 1.56 1.23", "Se -4.56 1.58 1.27", "Se 4.63 -1.61 1.27", "Se -0.89 -4.84 1.32", "Se 2.81 -4.85 1.31"], "next_states_found": [{"higher_by_eV": {"HSE06": 0.26}, "net_spin_μB": 2, "structure": "One As lies 0.20 Å inwards and 0.07 Å sideways from a site of Se, with 3 Pt at 2.44 (×2) and 2.45 Å. A site of Se is empty, and around it Pt–Pt is 3.63 and 3.67 (×2) Å, against 3.69 Å in the perfect sheet. The two sites are 3.69 Å apart, in one plane of atoms."}]}, {"charge": 0, "method": "HSE06", "net_spin_μB": 1, "structure": "One As lies 0.13 Å inwards and 0.09 Å sideways from a site of Se, with 3 Pt at 2.46 (×2) and 2.50 Å. A site of Se is empty, and around it Pt–Pt is 3.63 (×2) and 3.66 Å, against 3.69 Å in the perfect sheet. The two sites are 3.69 Å apart, in one plane of atoms.", "largest_moments_μB": ["Se 0.17", "Pt 0.16", "As 0.15", "Se 0.07", "Se 0.07", "Pt 0.07"], "Bader_charges_e": ["As +0.39"], "one_electron_levels_in_the_gap_eV": {"HSE06": ["0.07: up, filled, 71% on Se, 20% on Pt, 9% on As", "0.14: up, filled, 66% on Se, 21% on Pt, 14% on As", "0.52: up, filled, 60% on Se, 30% on Pt, 10% on As", "1.44: up, empty, 56% on Se, 44% on Pt", "1.73: up, empty, 53% on Se, 44% on Pt", "0.10: down, filled, 71% on Se, 20% on Pt, 8% on As", "0.26: down, filled, 59% on Se, 25% on Pt, 16% on As", "1.03: down, empty, 55% on Se, 33% on Pt, 12% on As", "1.76: down, empty, 56% on Se, 43% on Pt", "1.84: down, empty, 55% on Se, 42% on Pt"], "r²SCAN+rVV10 with spin–orbit coupling": ["0.08: filled", "0.12: filled", "0.29: filled", "0.50: empty", "0.97: empty", "1.09: empty", "1.17: empty", "1.24: empty"]}, "nearest_atoms": ["As 0.90 -1.56 1.13", "Pt 2.78 -0.57 -0.09", "Pt -0.94 -0.50 -0.12", "Pt 0.95 -3.79 -0.01", "Pt 0.91 2.62 -0.11", "Pt -2.75 2.64 -0.09", "Se -0.85 -2.68 -1.25", "Se 0.92 0.51 -1.37", "Se 2.78 -2.72 -1.32", "Se -0.92 3.70 -1.36", "Se -2.83 0.58 -1.41", "Se -2.72 -1.55 1.24", "Se 2.73 1.55 1.22", "Se 0.92 4.71 1.25", "Se -2.70 4.72 1.29", "Se -4.54 1.57 1.27", "Se 4.61 -1.61 1.25", "Se -0.89 -4.83 1.31", "Se 2.80 -4.83 1.29"]}, {"charge": -1, "method": "HSE06", "net_spin_μB": 0, "structure": "One As lies 0.06 Å inwards and 0.11 Å sideways from a site of Se, with 3 Pt at 2.48 (×2) and 2.52 Å. A site of Se is empty, and around it Pt–Pt is 3.58 (×2) and 3.60 Å, against 3.69 Å in the perfect sheet. The two sites are 3.70 Å apart, in one plane of atoms.", "Bader_charges_e": ["As +0.34"], "one_electron_levels_in_the_gap_eV": {"HSE06": ["0.08: filled, 73% on Se, 19% on Pt, 8% on As", "0.19: filled, 66% on Se, 23% on Pt, 11% on As", "0.25: filled, 62% on Se, 22% on Pt, 17% on As", "0.71: filled, 58% on Se, 32% on Pt, 10% on As", "1.70: empty, 56% on Se, 44% on Pt", "1.85: empty, 54% on Se, 44% on Pt"], "r²SCAN+rVV10 with spin–orbit coupling": ["0.10 (×2): filled", "0.21 (×2): filled", "0.44 (×2): filled", "1.14 (×2): empty", "1.31 (×2): empty"]}, "charge_correction_eV": 0.75, "nearest_atoms": ["As 0.90 -1.55 1.18", "Pt 2.77 -0.57 -0.10", "Pt -0.91 -0.50 -0.14", "Pt 0.93 -3.76 -0.04", "Pt 0.89 2.59 -0.13", "Pt -2.71 2.60 -0.12", "Se -0.88 -2.67 -1.29", "Se 0.93 0.49 -1.40", "Se 2.77 -2.71 -1.34", "Se -0.91 3.67 -1.39", "Se -2.83 0.54 -1.45", "Se 2.71 1.54 1.22", "Se -2.71 -1.55 1.25", "Se -2.69 4.69 1.26", "Se 0.90 4.68 1.23", "Se -4.51 1.55 1.25", "Se 4.60 -1.62 1.23", "Se -0.89 -4.82 1.30", "Se 2.78 -4.82 1.27"], "next_states_found": [{"higher_by_eV": {"HSE06": 0.21}, "net_spin_μB": 2, "structure": "One As lies 0.11 Å inwards and 0.07 Å sideways from a site of Se, with 3 Pt at 2.46 (×2) and 2.51 Å. A site of Se is empty, and around it Pt–Pt is 3.67, 3.69 and 3.71 Å, against 3.69 Å in the perfect sheet. The two sites are 3.70 Å apart, in one plane of atoms."}]}, {"charge": -2, "method": "HSE06", "net_spin_μB": 1, "structure": "One As lies 0.05 Å inwards and 0.09 Å sideways from a site of Se, with 3 Pt at 2.46, 2.48 and 2.52 Å. A site of Se is empty, and around it Pt–Pt is 3.62, 3.64 and 3.67 Å, against 3.69 Å in the perfect sheet. The two sites are 3.70 Å apart, in one plane of atoms.", "largest_moments_μB": ["Pt 0.33", "Se 0.32", "Pt 0.30", "Se 0.30", "Pt -0.20", "Se -0.17"], "Bader_charges_e": ["As +0.31"], "one_electron_levels_in_the_gap_eV": {"HSE06": ["0.13: up, filled, 66% on Se, 26% on Pt, 8% on As", "0.24 (×2): up, filled, 65% on Se, 24% on Pt, 11% on As", "0.53: up, filled, 58% on Se, 25% on Pt, 17% on As", "0.90: up, filled, 60% on Se, 39% on Pt", "1.94: up, empty, 54% on Se, 44% on Pt", "0.14: down, filled, 67% on Se, 22% on Pt, 10% on As", "0.24: down, filled, 67% on Se, 23% on Pt, 10% on As", "0.33: down, filled, 56% on Se, 24% on Pt, 20% on As", "0.90: down, filled, 56% on Se, 35% on Pt, 9% on As", "1.86: down, empty, 55% on Se, 44% on Pt"], "r²SCAN+rVV10 with spin–orbit coupling": ["0.01: filled", "0.18 (×2): filled", "0.25 (×2): filled", "0.44: filled", "0.62: filled", "0.90: filled", "1.29: empty", "1.33: empty"]}, "charge_correction_eV": 2.99, "nearest_atoms": ["As 0.91 -1.56 1.21", "Pt -0.91 -0.53 -0.10", "Pt 2.78 -0.56 -0.08", "Pt 0.93 -3.75 -0.02", "Pt 0.92 2.59 -0.10", "Pt -2.75 2.60 -0.09", "Se 0.92 0.48 -1.34", "Se -0.89 -2.71 -1.30", "Se 2.76 -2.71 -1.32", "Se -0.91 3.64 -1.34", "Se -2.82 0.53 -1.40", "Se 2.75 1.55 1.21", "Se -2.73 -1.57 1.26", "Se -2.73 4.70 1.24", "Se 0.92 4.69 1.22", "Se -4.56 1.57 1.24", "Se -0.90 -4.81 1.31", "Se 2.78 -4.81 1.28", "Se 4.62 -1.63 1.24"], "next_states_found": [{"higher_by_eV": {"HSE06": 0.26}, "net_spin_μB": 3, "structure": "One As lies 0.07 Å inwards from a site of Se, with 3 Pt at 2.44, 2.48 and 2.50 Å. A site of Se is empty, and around it Pt–Pt is 3.71 and 3.73 (×2) Å, against 3.69 Å in the perfect sheet. The two sites are 3.70 Å apart, in one plane of atoms."}]}], "run_times": ["r²SCAN+rVV10 single point in our DFT code (36 atoms): 16 s on 4 vCPUs (AMD EPYC).", "r²SCAN+rVV10 rough relaxations of the search, up to eight in turn, in our DFT code, 18 runs (35 atoms): 48 to 1,308 s each on 4 vCPUs (AMD EPYC 9755).", "relaxations with a learned potential, and not DFT (35 atoms): 7 s on one shared H100.", "r²SCAN+rVV10 single point in our DFT code, 7 runs (74 to 75 atoms): 33 to 268 s each on 16 vCPUs (AMD EPYC, AMD EPYC 9755).", "r²SCAN+rVV10 relaxation in our DFT code, 8 runs (74 atoms): 117 to 384 s each on 16 vCPUs (AMD EPYC 9755).", "HSE06 single point in our DFT code (75 atoms): 15 s on one H200.", "HSE06 relaxation in our DFT code, 10 runs (74 atoms): 11 to 31 s each on one H100.", "HSE06 search for a lower electronic state in our DFT code, 5 runs (74 atoms): 27 to 60 s each on one H100.", "r²SCAN+rVV10 search for a lower electronic state in our DFT code, 5 runs (74 atoms): 388 to 768 s each on 16 vCPUs (AMD EPYC 9755).", "screened hybrid single point in our DFT code (75 atoms): 23 s on one H200.", "screened hybrid single point with a search for a lower electronic state in our DFT code, 5 runs (74 atoms): 43 to 100 s each on one H100.", "rev-vdW-DF2 single point in our DFT code (75 atoms): 21 s on 16 vCPUs (AMD EPYC).", "rev-vdW-DF2 relaxation with a search for a lower electronic state in our DFT code, 5 runs (74 atoms): 59 to 247 s each on 16 vCPUs (AMD EPYC 9755, Intel Xeon 6975P-C).", "r²SCAN+rVV10 spin–orbit single point in our DFT code (75 atoms): 12 s on one H100.", "r²SCAN+rVV10 spin–orbit single point with a search for a lower electronic state in our DFT code, 5 runs (74 atoms): 23 to 35 s each on one H100."]}